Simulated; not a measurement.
{"formula": "NH4ZrF5·H2O", "space_group": "P2_1/c", "property": "orbital make-up of the electronic states", "method": {"name": "r²SCAN+rVV10, with Löwdin's projections of the states", "program": "our DFT code", "known_error": "In our tests on 61 crystals, our DFT code and VASP agreed within 0.05 eV on a centre and 1 point on a share nine times in ten, but another choice of orbitals often changes a share by 10 to 60% of itself, and typically moves a centre by 0.1 eV, or by 0.3 for an early metal's d and 0.7 for a metal's p."}, "notes": ["Our DFT code projects the states on free atoms' orbitals, made orthogonal by Löwdin's method, and our own script averages over energy, so counts and shares are approximate.", "A shell's centre is the mean energy of the middle 80% of its filled states, over all its element's atoms, and its marks are the means around their 10% and 90% points. Its count includes its share of the bonds, so a formally empty shell has one too.", "What a shell has below the lowest energy that is counted, as in the 2s bands of N, O and F, is left out, so its count can be short.", "Energies are from the valence-band top, and states are counted down to −12 eV. A shell may have gaps between its marks, so its centre is a mean and needn't be a level. Weight in a distant band can pull a mark far out, and the centre too.", "The shares of the highest filled and the lowest empty state are means over any states that are degenerate with them. Those within 0.3 eV can differ, since a flatter band nearby can outweigh that state.", "The rest of the states lies in shells that aren't named, such as most elements' outer s, or in no orbital, as between the atoms. Most metals' empty p shells aren't projected on, so their neighbours' counts and shares take in part of that weight.", "The remaining notes are on the crystal's structure and ground state.", "The gap in r²SCAN+rVV10 is typically 20 to 30% too narrow, by our tests."], "structure": {"cell": {"a": 6.703, "b": 7.45, "c": 11.175, "beta": 112.54}, "sites": [["N", "4e", 0.0875, 0.0681, 0.3588], ["H", "4e", 0.0441, 0.5924, 0.1177], ["H", "4e", 0.1362, 0.5644, 0.8725], ["H", "4e", 0.0402, 0.1005, 0.2627], ["H", "4e", 0.2095, 0.1516, 0.413], ["H", "4e", 0.4757, 0.5475, 0.1954], ["H", "4e", 0.5064, 0.6605, 0.8069], ["Zr", "4e", 0.2783, 0.5555, 0.5456], ["O", "4e", 0.4264, 0.553, 0.7637], ["F", "4e", 0.006, 0.5764, 0.5957], ["F", "4e", 0.1899, 0.7049, 0.3818], ["F", "4e", 0.2888, 0.6806, 0.1081], ["F", "4e", 0.2996, 0.2036, 0.1067], ["F", "4e", 0.3955, 0.1042, 0.9164]], "relaxed_in": "r²SCAN+rVV10", "starting_structure": "a measured one from the Crystallography Open Database"}, "values": {"filled_shells": {"N 2p": {"electrons_per_atom": 4.2, "centre_eV": -5.57, "lower_mark_eV": -5.8, "upper_mark_eV": -3.6}, "H 1s": {"electrons_per_atom": 0.4, "centre_eV": -5.65, "lower_mark_eV": -6.0, "upper_mark_eV": -4.4}, "Zr 4d": {"electrons_per_atom": 1.5, "centre_eV": -3.08, "lower_mark_eV": -4.2, "upper_mark_eV": -1.6}, "O 2p": {"electrons_per_atom": 5.0, "centre_eV": -2.46, "lower_mark_eV": -6.0, "upper_mark_eV": 0.0}, "F 2p": {"electrons_per_atom": 5.6, "centre_eV": -1.81, "lower_mark_eV": -3.6, "upper_mark_eV": -0.6}}, "shares_within_0.3_eV_of_the_valence_band_top_percent": {"O 2p": 73, "F 2p": 24, "Zr 4d": 1, "the rest": 1}, "shares_within_0.3_eV_of_the_conduction_band_bottom_percent": {"Zr 4d": 83, "F 2p": 13, "H 1s": 1, "O 2p": 1, "the rest": 3}, "shares_of_the_highest_filled_state_percent": {"O 2p": 76, "F 2p": 23, "the rest": 1}, "shares_of_the_lowest_empty_state_percent": {"Zr 4d": 89, "F 2p": 9, "O 2p": 1, "the rest": 1}}, "ground_state": {"method": "r²SCAN+rVV10", "program": "our DFT code", "energy_above_hull_meV_per_atom": 0, "magnetic_order": "none"}, "run_times": {"this_property": ["Our DFT code, r²SCAN+rVV10 single point with density of states (56 atoms, 48 k-points, 432-point k-mesh for the density of states): 95 s on 16 vCPUs (AMD EPYC)."]}}